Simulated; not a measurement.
{"formula": "La6Ir2PtAu3", "space_group": "C2/m", "property": "Mössbauer parameters", "of": {"nucleus": "193Ir"}, "method": {"name": "r²SCAN", "program": "dft", "known_error": "These runs use's own PAW data, which differ from the ground state's."}, "notes": ["Spin–orbit coupling is left out, which can move the gradients at and beside Ir, Pt and Au. In our tests it moved some heavy elements' by next to nothing, and Bi's in Bi₂Se₃ by over half."], "structure": {"cell": {"a": 7.382, "b": 12.774, "c": 7.583, "beta": 108.95}, "sites": [["La", "4i", 0.2695, 0, 0.7813], ["La", "8j", 0.2459, 0.1712, 0.2239], ["Ir", "4g", 0, 0.3325, 0], ["Pt", "2a", 0, 0, 0], ["Au", "2d", 0, 0.5, 0.5], ["Au", "4h", 0, 0.1608, 0.5]], "relaxed_in": "r²SCAN", "starting_structure": "a calculated one from the Alexandria database"}, "values": {"sites": {"Ir": {"isomer_shift_mm_per_s": 3.67, "quadrupole_splitting_mm_per_s": -0.86, "Vzz_1e21_V_per_m2": -5.52, "asymmetry": 0.15, "Vzz_axis": "at 58° to its shortest bond (to La)"}}}, "ground_state": {"method": "r²SCAN", "program": "dft", "energy_above_hull_meV_per_atom": 29, "magnetic_order": "none"}, "notes_on_the_results": {"notes": ["The parameters are for atoms at rest. Velocities are for the γ ray of 73 keV. The splitting has the sign of eQVzz, for the ground level's tabulated quadrupole moment Q of +751 mb (Stone, IAEA, INDC(NDS)-0833, 2021).", "At Ir, a coarser mesh of k-points changes the quadrupole splitting by 0.06 mm/s.", "By Löwdin's projections in the DFT code, Ir's d orbitals hold 8.17 electrons, and dxy + dx²−y² − (dxz + dyz)/2 − dz² is −0.03, with z along the axis of Vzz. These counts move charge from anions to cations, so they compare only between sites with like neighbours, and to about 0.03 electron. A positive imbalance makes Vzz more positive, but uneven p orbitals, which aren't counted, often outweigh it.", "The isomer shift is against Ir metal, from the density at the nucleus by a straight line that is fitted to the measured shifts of 7 sites. So few sites make the known error itself unsure, and five of them are complex ions, which we calculated in salts of our own choice."]}, "run_times": {"this_property": ["r²SCAN single point with electric field gradients (12 atoms, 576 k-points): 3.7 min on 16 vCPUs (Intel Xeon).", "r²SCAN single point with electric field gradients on a coarser k-mesh as a check (12 atoms, 256 k-points): 2.2 min on 4 vCPUs (Intel Xeon).", "r²SCAN single point (12 atoms, 256 k-points): 26 s on 16 vCPUs (AMD EPYC).", "Together these used 75 vCPU-minutes."]}}